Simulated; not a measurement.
{"formula": "Zr2FePtBi2", "space_group": "I-42d", "property": "electronic permittivity and Born charges", "method": {"name": "HSE06 perturbation theory, with the ions held, on the structure from r²SCAN", "program": "dft", "known_error": "In our tests of HSE06 on 19 crystals without moments, the electronic permittivity was typically 2% from the measured one, and at worst 35% too low."}, "notes": ["The indices and the reflectance, at normal incidence, hold well below the gap and above the vibrations, and the polarisability is by Clausius and Mossotti's relation. A single permittivity is a mean over directions, and the single index and the reflectance follow from the mean electronic permittivity. The principal indices are listed lowest first, and the birefringence is their spread.", "Tensors have x along a and y in the plane of a and b, and a Born tensor is that of the atom at its site's listed position, with a row for each direction of the field.", "The structure's stability wasn't tested in HSE06.", "The values leave out spin–orbit coupling.", "The remaining notes are on the crystal's structure and ground state.", "r²SCAN puts the magnetic metals Cr, Fe and Co too low in energy beside many of their compounds, so one that has been made can seem unstable, most of all where that element is among its competing phases."], "caution": "Some of these results are doubtful; see the notes after them.", "structure": {"cell": {"a": 6.374, "c": 12.62}, "sites": [["Zr", "8d", 0.2437, 0.25, 0.125], ["Fe", "4a", 0, 0, 0], ["Pt", "4b", 0, 0, 0.5], ["Bi", "8d", 0.7707, 0.25, 0.125]], "relaxed_in": "r²SCAN", "starting_structure": "a calculated one from the Open Quantum Materials Database"}, "values": {"electronic_permittivity": 18.6, "refractive_index": 4.32, "principal_refractive_indices": [4.296, 4.329, 4.329], "birefringence": 0.033, "reflectance_below_the_gap": 0.389, "electronic_polarisability_Å3_per_formula_unit": 26.2, "electronic_permittivity_tensor": [[18.7, 0, 0], [0, 18.7, 0], [0, 0, 18.5]], "born_charges_e": [{"site": "Zr", "mean": 2.99, "tensor": [[2.92, 0, 0], [0, 3.07, 0.78], [0, 0.83, 2.98]]}, {"site": "Fe", "mean": -6.7, "tensor": [[-6.72, 0.77, 0], [-0.77, -6.72, 0], [0, 0, -6.66]]}, {"site": "Pt", "mean": -3.54, "tensor": [[-3.52, -0.36, 0], [0.36, -3.52, 0], [0, 0, -3.58]]}, {"site": "Bi", "mean": 2.13, "tensor": [[2.2, 0, 0], [0, 2.05, 0.12], [0, 0.19, 2.14]]}]}, "ground_state": {"method": "r²SCAN", "program": "dft", "energy_above_hull_meV_per_atom": 71, "magnetic_order": "none"}, "notes_on_the_results": {"notes": ["Those differ slightly, which adds to the error of any difference between the runs, and can by itself fail a check.", "The field's first k-mesh was too coarse, so HSE06's response is from a finer one.", "Where the gap without exact exchange is narrow or closed, as it is here, HSE06's electronic permittivity can be far off. In our test on PbS, as HSE06 relaxed it, it was 24% too low.", "The remaining notes are on the crystal's structure and ground state.", "Spin–orbit coupling narrows the gap in r²SCAN little, if at all. In our tests on such compounds of Pb, Bi or Po, that gap was typically 20 to 30% narrower than HSE06's, which may itself be too wide."]}, "run_times": {"this_property": ["HSE06 single point (12 atoms, 32 k-points): 27 s on 16 vCPUs (Intel Xeon).", "HSE06 DFPT permittivity and Born charges with their ground state (12 atoms, 32 k-points): 12 min on 32 vCPUs (Intel Xeon).", "r²SCAN DFPT permittivity and Born charges with their ground state (12 atoms, 32 k-points): 4.3 min on 4 vCPUs (Intel Xeon).", "r²SCAN DFPT permittivity and Born charges with their ground state (12 atoms, 5×5×5 k-mesh, further k-points of its own for the field's response): 36 s on 16 vCPUs (AMD EPYC).", "HSE06 DFPT permittivity and Born charges with their ground state (12 atoms, 147 k-points, further k-points of its own for the field's response): 12 min on 32 vCPUs (Intel Xeon).", "Together these used 13 vCPU-hours."]}}